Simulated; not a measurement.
{"formula": "CaGa2As2", "space_group": "P6_3/mmc", "property": "spin–orbit splittings at the band edges", "method": {"name": "r²SCAN with spin–orbit coupling", "program": "dft", "known_error": "In our tests on 11 semiconductors with no atom heavier than tellurium, r²SCAN's split-off energies were typically 5% under the measured ones (in Carrier and Wei, arXiv:cond-mat/0403409), while its gaps are usually too narrow, and its spin splittings have had only one test against measurement (Sakano et al., arXiv:1205.3005)."}, "notes": ["The bands, and so the gap, were made self-consistent with spin–orbit coupling, with no atom moved.", "The crystal has an inversion, which with time reversal keeps every level twofold, so no band's spins are split."], "caution": "The crystal's structure or ground state is in some doubt; see the notes after the results.", "values": {"r²SCAN_gap_without_the_coupling_eV": 0.27, "r²SCAN_gap_with_the_coupling_eV": 0.25, "valence_top_at": "Γ", "conduction_bottom_at": "M", "valence_spin_splitting_meV": 0, "valence_spin_splitting_coefficient_α_eV_Å": 0, "conduction_spin_splitting_meV": 0, "conduction_spin_splitting_coefficient_α_eV_Å": 0}, "structure": {"cell": {"a": 3.975, "c": 16.729}, "sites": [["Ca", "2a", 0, 0, 0], ["Ga", "4f", "1/3", "2/3", 0.1769], ["As", "4f", "1/3", "2/3", 0.6153]], "relaxed_in": "r²SCAN", "starting_structure": "a guess, made by putting other elements into another crystal's structure, and relaxing or resizing it with learned potentials"}, "ground_state": {"method": "r²SCAN", "program": "dft", "energy_above_hull_meV_per_atom": 0, "magnetic_order": "none"}, "notes_on_the_results": {"notes": ["Without the coupling, neither edge is a threefold level that lies clear of the other bands, so no split-off energy is given.", "The remaining notes are on the crystal's structure and ground state.", "In r²SCAN, a gap as narrow as this crystal's is often half the real one, or less."]}, "run_times": {"this_property": ["r²SCAN+SOC single point with band energies (10 atoms, 98 k-points, with a search for the band edges over many further k-points): 13 s on 16 vCPUs (AMD EPYC)."]}}